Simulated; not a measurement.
{"formula": "Ba8Au3In2", "space_group": "Cmmm", "property": "relaxed structure and formation energy", "method": {"name": "r²SCAN", "program": "dft", "known_error": "On alloys and other crystals with few anions or none in our tests, it missed measured formation enthalpies by 0.05 eV per atom and volumes by 1.5% on average. Its competing phases and elements may have used any of our builds. Put on one zero, their energies agreed within 0.13 meV per atom in nine of ten, but about one magnetic run in fifty ended in another state."}, "notes": ["A learned potential took the relaxation's first steps, and DFT finished it. No distortion of lower symmetry was looked for, except any that an order of spins or orbitals brings, so the crystal may be unstable against one.", "The values with spin–orbit coupling rest on a further run, with no atom moved. All the others leave it out.", "The hull is built from a list of measured and predicted phases of these elements, in the same method. Most of those were relaxed by a learned potential and then loosely by DFT, which in a few left the potential's cell as it was.", "In our tests the cohesive energies of 22 transition metals missed by 0.4 eV per atom on average, and a compound carries its elements' errors in proportion.", "The states at the Fermi level are averaged over about 0.1 eV.", "A label such as Ba1 counts that element's sites, in the structure's order.", "The formation energy is relative to bcc Ba, fcc Au and tetragonal In.", "Our list of phases has no other structure of this formula, so none was compared."], "values": {"formation_energy_eV_per_atom": -0.517, "energy_above_hull_meV_per_atom": 61, "cohesive_energy_eV_per_atom": 2.93, "band_gap_eV": 0.0, "states_at_fermi_level_per_eV_per_atom": 0.98, "unenhanced_sommerfeld_coefficient_mJ_per_K2_per_mol_of_atoms": 2.32, "density_g_per_cm3": 5.76, "volume_Å3_per_atom": 42.54, "magnetic_order": "none", "formation_energy_with_spin_orbit_eV_per_atom": -0.52, "band_gap_with_spin_orbit_eV": 0.0, "states_at_fermi_level_with_spin_orbit_per_eV_per_atom": 0.86, "dimensions_of_bonding": 3, "is_polar": false, "nearest_neighbours_Å": {"Ba–Au": 3.44, "Ba–In": 3.52}, "neighbours": {"Ba1": "2 Au at 3.47 Å, 2 In at 3.52 Å and 6 Ba (1 at 4.05, 4 at 4.16 and 1 at 4.28 Å)", "Ba2": "4 Au (2 at 3.48 and 2 at 3.55 Å), 2 In at 3.68 Å and 6 Ba (1 at 3.85, 4 at 4.04 and 1 at 4.28 Å)", "Ba3": "3 Au (1 at 3.44 and 2 at 3.51 Å), 2 In at 3.59 and 3.63 Å and 6 Ba at 3.95 to 4.29 Å", "Au1": "8 Ba (4 at 3.44 and 4 at 3.48 Å) [cube]", "Au2": "8 Ba (2 at 3.47, 4 at 3.51 and 2 at 3.55 Å) [cube]", "In": "8 Ba at 3.52 to 3.68 Å"}, "lowest_mixture_of_other_formulas": [{"formula": "Ba28In11", "space_group": "Imm2", "share_of_atoms": 0.529, "formation_energy_eV_per_atom": -0.395, "structure_is_by_analogy": true}, {"formula": "BaAu", "space_group": "Pnma", "share_of_atoms": 0.462, "formation_energy_eV_per_atom": -0.789, "structure_is_from": "the Materials Project"}, {"formula": "BaIn", "space_group": "Cmcm", "share_of_atoms": 0.009, "formation_energy_eV_per_atom": -0.579, "structure_is_from": "the Materials Project"}], "energy_above_that_mixture_meV_per_atom": 61}, "structure": {"cell": {"a": 11.596, "b": 16.475, "c": 5.789}, "sites": [["Ba", "4i", 0, 0.123, 0], ["Ba", "4i", 0, 0.383, 0], ["Ba", "8q", 0.2425, 0.3801, 0.5], ["Au", "2c", 0.5, 0, 0.5], ["Au", "4g", 0.243, 0, 0], ["In", "4j", 0, 0.2451, 0.5]], "relaxed_in": "r²SCAN", "before_relaxation": {"source": "a calculated one from the Alexandria database", "space_group": "Cmmm", "cell": {"a": 11.718, "b": 16.535, "c": 5.844}, "sites": [["Ba", "4i", 0, 0.1238, 0], ["Ba", "4i", 0, 0.3826, 0], ["Ba", "8q", 0.2432, 0.3794, 0.5], ["Au", "2c", 0.5, 0, 0.5], ["Au", "4g", 0.2412, 0, 0], ["In", "4j", 0, 0.2456, 0.5]]}}, "notes_on_the_results": {"notes": ["No moments survive from a start with parallel spins."]}, "run_times": {"relaxation_and_ground_state": ["The learned potential PET-MAD, first guess at the structure, which DFT may not use (13 atoms): 10 s on 4 vCPUs (Intel Xeon).", "r²SCAN single point, 3 runs (13 atoms): from 13 s (54 k-points, light settings) to 56 s (16 k-points, spin-polarised) on 4 vCPUs, summing to 1.8 min.", "r²SCAN relaxation, 2 runs (13 atoms): 11 s (80 k-points, 5 steps) and 20 s (180 k-points, 3 steps) on 16 vCPUs (AMD EPYC).", "r²SCAN single point with band energies (13 atoms, 105 k-points, bands at 86 k-points): 20 s on 16 vCPUs (AMD EPYC).", "r²SCAN single point with density of states (13 atoms, 45 k-points, 360-point k-mesh for the density of states): 16 s on 16 vCPUs (AMD EPYC).", "r²SCAN+SOC single point with density of states (13 atoms, 45 k-points, 360-point k-mesh for the density of states): 55 s on 16 vCPUs (AMD EPYC).", "Together these used 41 vCPU-minutes."]}}